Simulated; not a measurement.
{"formula": "TiIrCuSn", "space_group": "F-43m", "property": "spin–orbit splittings at the band edges", "method": {"name": "r²SCAN with spin–orbit coupling", "program": "dft", "known_error": "In our tests on 11 semiconductors with no atom heavier than tellurium, r²SCAN's split-off energies were typically 5% under the measured ones (in Carrier and Wei, arXiv:cond-mat/0403409), while its gaps are usually too narrow, and its spin splittings have had only one test against measurement (Sakano et al., arXiv:1205.3005)."}, "notes": ["The bands, and so the gap, were made self-consistent with spin–orbit coupling, with no atom moved.", "Coordinates of k are in the reciprocal axes of the conventional cell.", "The remaining notes are on the crystal's structure and ground state.", "In an intermetallic compound, boride, carbide or silicide of a transition metal, the gap in r²SCAN can be too wide as well as too narrow."], "caution": "Some of these results are doubtful; see the notes after them.", "values": {"r²SCAN_gap_without_the_coupling_eV": 0.46, "r²SCAN_gap_with_the_coupling_eV": 0.46, "valence_top_at": "L", "conduction_bottom_at": "near k = (1, 0.06, 0.06)", "valence_spin_splitting_meV": 0, "valence_spin_splitting_coefficient_α_eV_Å": "under 0.05", "conduction_spin_splitting_meV": 27, "conduction_spin_splitting_coefficient_α_eV_Å": 0.16}, "structure": {"cell": {"a": 6.284}, "sites": [["Ti", "4a", 0, 0, 0], ["Ir", "4c", 0.25, 0.25, 0.25], ["Cu", "4d", 0.75, 0.75, 0.75], ["Sn", "4b", 0.5, 0.5, 0.5]], "relaxed_in": "r²SCAN", "starting_structure": "a calculated one from the Open Quantum Materials Database"}, "ground_state": {"method": "r²SCAN", "program": "dft", "energy_above_hull_meV_per_atom": 107, "magnetic_order": "none"}, "notes_on_the_results": {"notes": ["r²SCAN's gap with the coupling, 0.46 eV, is well under HSE06's with spin–orbit coupling, 0.86, which can make the spin splittings many times too large.", "Without the coupling, neither edge is a threefold level that lies clear of the other bands, so no split-off energy is given.", "Spins at the valence edge: the band's two branches lie within 1 meV of each other. Near L they have no splitting that is linear in k, or one with a coefficient under 0.05 eV Å. The fit gives about 0.014, which is too small to be resolved here.", "Spins at the conduction edge: the band's two branches lie 27 meV apart. The edge lies 0.079 Å⁻¹ from X, where time reversal makes them meet, and 3.5 meV lower than the band there. Near X they part by 2αk, with a linear coefficient α of 0.16 eV Å across [1 0 0] and next to nothing along it. The spins turn the opposite way to k as k goes round the point, in Dresselhaus's pattern. Their component along any one axis makes up at most 50% of their squared length, with each direction of k weighted by its splitting squared. The points that are equivalent to it, or nearly, have other axes, and over them all the share is 33%. Rashba's pattern makes up 0% of the spins' squared length, with the same weights."]}, "run_times": {"this_property": ["r²SCAN+SOC single point with band energies (4 atoms, 6×6×6 k-mesh, with a search for the band edges over many further k-points): 23 s on 4 vCPUs (Intel Xeon)."]}}